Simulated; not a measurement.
{"formula": "RbNaAg2Se2", "space_group": "P-3m1", "property": "orbital make-up of the electronic states", "method": {"name": "r²SCAN+rVV10, with Löwdin's projections of the states", "program": "our DFT code", "known_error": "In our tests on 61 crystals, our DFT code and VASP agreed within 0.05 eV on a centre and 1 point on a share nine times in ten, but another choice of orbitals often changes a share by 10 to 60% of itself, and typically moves a centre by 0.1 eV, or by 0.3 for an early metal's d and 0.7 for a metal's p."}, "notes": ["Our DFT code projects the states on free atoms' orbitals, made orthogonal by Löwdin's method, and our own script averages over energy, so counts and shares are approximate.", "A shell's centre is the mean energy of the middle 80% of its filled states, over all its element's atoms, and its marks are the means around their 10% and 90% points. Its count includes its share of the bonds, so a formally empty shell has one too.", "Energies are from the valence-band top, and states are counted down to −12 eV, or −17 for Rb 4p and Se 4p. A shell may have gaps between its marks, so its centre is a mean and needn't be a level. Weight in a distant band can pull a mark far out, and the centre too.", "The shares of the highest filled and the lowest empty state are means over any states that are degenerate with them. Those within 0.3 eV can differ, since a flatter band nearby can outweigh that state.", "These states are calculated without spin–orbit coupling, which would split Rb 4p and Se 4p.", "The remaining notes are on the crystal's structure and ground state.", "r²SCAN+rVV10 puts Cu's and Ag's filled d levels too high, so such a compound's gap is typically 0.6 to 1.1 eV too narrow, and can close."], "caution": "Some of these results are doubtful; see the notes after them.", "structure": {"cell": {"a": 4.544, "c": 8.319}, "sites": [["Rb", "1a", 0, 0, 0], ["Na", "1b", 0, 0, 0.5], ["Ag", "2d", "1/3", "2/3", 0.3127], ["Se", "2d", "1/3", "2/3", 0.7159]], "relaxed_in": "r²SCAN+rVV10", "starting_structure": "a calculated one from the Alexandria database"}, "values": {"filled_shells": {"Rb 4p": {"electrons_per_atom": 6.0, "centre_eV": -11.31, "lower_mark_eV": -11.4, "upper_mark_eV": -11.2}, "Ag 4d": {"electrons_per_atom": 9.9, "centre_eV": -4.04, "lower_mark_eV": -4.9, "upper_mark_eV": -2.4}, "Se 4p": {"electrons_per_atom": 5.1, "centre_eV": -2.54, "lower_mark_eV": -4.9, "upper_mark_eV": -0.9}}, "shares_within_0.3_eV_of_the_valence_band_top_percent": {"Se 4p": 71, "Ag 4d": 25, "the rest": 4}, "shares_within_0.3_eV_of_the_conduction_band_bottom_percent": {"Se 4p": 11, "Ag 4d": 3, "the rest": 86}, "shares_of_the_highest_filled_state_percent": {"Se 4p": 72, "Ag 4d": 26, "the rest": 2}, "shares_of_the_lowest_empty_state_percent": {"Se 4p": 2, "Ag 4d": 2, "the rest": 97}}, "ground_state": {"method": "r²SCAN+rVV10", "program": "our DFT code", "energy_above_hull_meV_per_atom": 21, "magnetic_order": "none"}, "notes_on_the_results": {"notes": ["The highest energy at which Rb 4p holds most of the states is −11.11 eV, and the next band begins 5.95 eV above that.", "At the conduction-band bottom the band is so light that few k-points lie near it, so the shares within 0.3 eV of it may be off by 10 points.", "The rest of the states lies in shells that aren't named, such as most elements' outer s, or in no orbital, as between the atoms. At the conduction-band bottom it is so large that the named shells are a poor description. Most metals' empty p shells aren't projected on, so their neighbours' counts and shares take in part of that weight."]}, "run_times": {"this_property": ["Our DFT code, r²SCAN+rVV10 single point with density of states (6 atoms, 256 k-points, 1,372-point k-mesh for the density of states): 11 s on 16 vCPUs (Intel Xeon)."]}}